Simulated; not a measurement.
{"formula": "ZrGeTe4", "space_group": "Cmc2_1", "property": "point defect", "of": {"defect": "interstitial H"}, "method": {"name": "DD-RSH-CAM supercell at one k-point, with the atoms held where r²SCAN+rVV10 left them after a search in PBEsol, and corrected for its size", "program": "VASP 6.6.1, with our DFT code for the band gap and the permittivities, our DFT code for the step to the valence-band top, and pydefect 0.10.1 for the correction", "known_error": "This sort of defect wasn't checked systematically, but donors' levels deeper than 0.1 eV were 0.4 eV from measured ones on average, and anion vacancies' 0.2 eV. Any check of this hybrid's levels against measurement, here or in the notes, used r²SCAN's step from the supercell's highest filled level to the valence-band top. None was repeated with the hybrid's own step, which is used here. That step is calculated in our DFT code, and is taken to be the same in VASP."}, "notes": ["Charges from +3 to −1 were calculated, in a supercell of 48 atoms whose images lie 10.1 Å apart. There, at one mean-value k-point, away from Γ, VASP relaxed 18 defect structures with PBEsol, and then, with r²SCAN+rVV10, the best at each charge that the defect held. A relaxation stops, often at its first step in the second functional, once it is predicted to gain under 4 meV more in the first or 8 meV in the second, and that gain is counted. One that runs out of steps may have up to 50 meV left. The size correction (after Kumagai and Oba) uses a static permittivity of 11 to 21 by axis.", "Only its likeliest places were calculated, so a lower one may have been missed. Only the nearest neighbours are listed, so longer bonds may be left out."], "caution": "The crystal's structure or ground state is in some doubt; see the notes after the results.", "structure": {"cell": {"a": 4.007, "b": 16.194, "c": 11.078}, "sites": [["Zr", "4a", 0, 0.1529, 0], ["Ge", "4a", 0, 0.2716, 0.1911], ["Te", "4a", 0, 0.1208, 0.7264], ["Te", "4a", 0, 0.2217, 0.4233], ["Te", "4a", 0, 0.3994, 0.6859], ["Te", "4a", 0, 0.4815, 0.4698]], "relaxed_in": "r²SCAN+rVV10", "starting_structure": "a measured one from the Crystallography Open Database"}, "values": {"host_band_gap_eV": 0.68, "stable_charges": [1, -1], "transition_levels": [{"charges": "+1/-1", "above_valence_band_eV": 0.18, "below_conduction_band_eV": 0.5}]}, "ground_state": {"method": "r²SCAN+rVV10", "program": "our DFT code", "energy_above_hull_meV_per_atom": 0, "magnetic_order": "none"}, "notes_on_the_results": {"notes": ["VASP then ran DD-RSH-CAM on two of the defect's structures and on the perfect cell, with the atoms held. Those are the states that were stable in r²SCAN or might become so, and the hybrid hasn't tested any other charge. The valence-band top is the perfect cell's highest level, moved by DD-RSH-CAM's own step from its k-point to the true top, and the gap of 0.7 eV is DD-RSH-CAM's by our DFT code. These values leave out spin–orbit coupling, which narrows the ground state's gap by 0.09 eV. The step from the perfect cell's highest filled level to the valence-band top is 0.35 eV, by two DD-RSH-CAM runs in our DFT code on r²SCAN+rVV10's structures: the perfect supercell at its one k-point, and the crystal's own cell on a k-mesh. Having only one k-point shifts that level, usually downwards through the exact exchange, and counting the step from it cancels that error. DD-RSH-CAM's share of exact exchange falls from 100% at short range to 7% at long range, which is the inverse of the crystal's electronic permittivity, and is half way between at 0.4 Å. Where a band edge is made of d levels whose shell isn't full, DD-RSH-CAM's gap can be far too wide: by 1 to 3 eV in the monoxides from MnO to NiO (Liu et al., 2020, J. Phys.: Condens. Matter 32, 015502). In our tests it is 0.7 eV too wide in TiO₂, whose shell is empty, and in LiCoO₂, whose cobalt has no moment, it is 6.5 eV where HSE06 gives 4.2.", "As the Fermi level rises through the gap, the defect's charge goes from +1 to −1. (+1/−1) lies 0.18 eV above the valence-band top and 0.50 eV below the conduction-band bottom. It takes more than one electron at once (negative U), and there the charge 0 lies 0.16 eV higher by a hydrogen-like estimate.", "Counting from the valence-band top, the study from r²SCAN+rVV10's energies, in HSE06's gap of 0.7 eV, has (+1/−1) at 0.22 eV. That puts (+1/−1) 0.53 eV below HSE06's conduction-band bottom.", "At a charge of +1, it has 1 Te at 1.76 Å. At a charge of −1, it has 1 Te at 1.73 Å.", "The remaining notes are on the crystal's structure and ground state.", "In r²SCAN+rVV10, a gap as narrow as this crystal's is often half the real one, or less."]}, "run_times": {"this_property": ["Our DFT code, r²SCAN DFPT permittivity and Born charges with their ground state (12 atoms, 120 k-points, further k-points of its own for the field's response): 2.6 min on 16 vCPUs (AMD EPYC).", "Our DFT code, RPA@r²SCAN dielectric matrix at one q-point with its ground state (12 atoms, 3 k-points, 1,499 empty bands, 150 eV screening cutoff): 69 s on 16 vCPUs (AMD EPYC).", "Our DFT code, DD-RSH-CAM single point (12 atoms, 81 k-points): 89 s on 32 vCPUs (AMD EPYC).", "Our DFT code, DD-RSH-CAM's screened stand-in single point with band energies (12 atoms, 81 k-points, bands at 4 k-points): 4.3 min on 32 vCPUs (AMD EPYC).", "Our DFT code, r²SCAN single point, 2 runs (12 atoms): 9 s (24 k-points) and 18 s (120 k-points) on 4 vCPUs (AMD EPYC).", "Our DFT code, r²SCAN single point with band energies (12 atoms, 81 k-points, bands at 100 k-points): 24 s on 16 vCPUs (AMD EPYC).", "Our DFT code, r²SCAN single point with band energies (12 atoms, 81 k-points, bands at 18 k-points): 30 s on 4 vCPUs (AMD EPYC).", "Our DFT code, HSE06 single point with band energies (12 atoms, 81 k-points, bands at 4 k-points): 2.9 min on 32 vCPUs (AMD EPYC).", "Our DFT code, r²SCAN single point with band energies (12 atoms, 81 k-points, bands at 4 k-points): 23 s on 4 vCPUs (AMD EPYC).", "Our DFT code, r²SCAN DFPT Γ-point phonons, permittivity and Born charges with their ground state (12 atoms, 120 k-points, further k-points of its own for the field's response): 3.2 min on 16 vCPUs (AMD EPYC).", "pydefect, finite-size charge corrections, 20 runs: 2 to 3 s each on 4 vCPUs, summing to 47 s.", "Our DFT code, DD-RSH-CAM single point of the perfect supercell for the step to the valence-band top (48 atoms, 1 k-point): 14 s on 16 vCPUs (Intel Xeon).", "Our DFT code, DD-RSH-CAM single point with band edges for the step to the valence-band top (12 atoms, 63 k-points): 25 s on 16 vCPUs (Intel Xeon).", "Its runs, timed or not, include those on the perfect crystal, and the semilocal search for the defect's structures."]}}